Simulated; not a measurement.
{"formula": "GdCoAl5", "space_group": "P4/mmm", "property": "Mössbauer parameters", "of": {"nucleus": "155Gd"}, "method": {"name": "r²SCAN", "program": "dft", "known_error": "In our tests its isomer shifts missed 17 measured ones by 0.02 mm/s on average, of a range of 0.7."}, "notes": ["The parameters are for atoms at rest. Velocities are for the γ ray of 86.5 keV. The coupling is eQVzz, for the ground level's tabulated quadrupole moment Q of +1270 mb (Stone, IAEA, INDC(NDS)-0833, 2021).", "The isomer shift is against a source in SmPd₃, from the density at the nucleus by a straight line that is fitted to the measured shifts of 17 sites. Thirteen of those sites are in closely related silicides, and none is in an oxide. In our tests on three metals, Vzz was 0.4 to 1.6 times the measured one.", "Spin–orbit coupling is left out, which can move the gradients at and beside Gd. In our tests it moved some heavy elements' by next to nothing, and Bi's in Bi₂Se₃ by over half.", "The gradients are those of the magnetic state, whose order, uneven filling of the orbitals or slight distortion can give a site a gradient or an asymmetry that the structure's symmetry forbids.", "Where the asymmetry is near 1, the signs and Vzz's axis say little.", "The remaining notes are on the crystal's structure and ground state.", "r²SCAN puts the magnetic metals Cr, Fe and Co too low in energy beside many of their compounds, so one that has been made can seem unstable, most of all where that element is among its competing phases.", "r²SCAN can choose the wrong magnetic order in a metal."], "caution": "Some of these results are doubtful; see the notes after them.", "structure": {"cell": {"a": 4.189, "c": 6.851}, "sites": [["Gd", "1a", 0, 0, 0], ["Co", "1b", 0, 0, 0.5], ["Al", "1c", 0.5, 0.5, 0], ["Al", "4i", 0, 0.5, 0.3129]], "relaxed_in": "r²SCAN", "starting_structure": "a calculated one from the Alexandria database"}, "values": {"sites": {"Gd": {"isomer_shift_mm_per_s": 0.44, "quadrupole_coupling_mm_per_s": -0.15, "Vzz_1e21_V_per_m2": -0.34, "asymmetry": 0.93, "Vzz_axis": "along c"}}}, "ground_state": {"method": "r²SCAN", "program": "dft", "energy_above_hull_meV_per_atom": 21, "magnetic_order": "antiferromagnetic"}, "notes_on_the_results": {"notes": ["At Gd, a coarser mesh of k-points changes the quadrupole coupling by 0.01 mm/s.", "No hyperfine field is given, since in our tests at Eu and Gd its contact part was 3 to 8 times the whole measured field."]}, "run_times": {"this_property": ["r²SCAN single point with electric field gradients, 2 runs (14 atoms, spin-polarised): 21 s (360 k-points) and 40 s (770 k-points) on 16 vCPUs (Intel Xeon)."]}}